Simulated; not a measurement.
{"fragment": "SiHCl3", "formula": "SiHCl3", "covered_by": "Pt*, 28 in the cell, or 17.7 a nm²", "face": "PtSi(011)", "about": "Part of a network of reactions for the thermal atomic layer deposition of PtSi on itself. The slab was cut from the crystal at rev-vdW-DF2's lattice (a = 5.657, b = 3.626, c = 5.967 Å), and is 8.2 Å thick, with its lowest 50% of atoms held and Si outermost. In rev-vdW-DF2 it had the lowest surface energy of 37 endings of 9 low-index faces that aren't polar, each in its smallest cell, at chemical potentials midway between those of the film's equilibria with its two neighbouring solids. In rev-vdW-DF2's tests of this slab with Cl, CO and an adatom, a finer k-mesh than the energies' moved an energy of adsorption by up to 0.02 eV (1.4%), and more held layers by 0.11 eV (9.7%), where the percentages are of those energies' mean size.", "method": "Plane-wave PAW DFT in our DFT code. rev-vdW-DF2 made the structures and vibrations, from starts that learned potentials proposed, and r²SCAN+rVV10, optB88-vdW and RPBE are single points on those structures. optB88-vdW is close kin to rev-vdW-DF2, so their agreement shows little. RPBE has no dispersion, so it binds large fragments too weakly, to the slab and to each other. A star marks what is adsorbed. Energies are electronic, with no zero-point energy unless they say so. PET-MAD ran with D3 dispersion. The slab is Pt48Si48, with its lowest 48 atoms held, in a cell of 1.58 nm² by 27.5 Å, with a dipole correction. Its k-mesh is 2×2 shifted for structures and 2×2 shifted for energies, which are extrapolated from a Gaussian smearing of 0.2 eV. Each energy had a search for lower electronic states. rev-vdW-DF2's also tested for a magnet, and the other methods have spin only where it found one. In a bond or a structure the slab's atoms are marked (s) and the layer's (l), and z is from the slab's highest atom under the layer alone. Atoms count as bonded within 1.22 times the sum of their covalent radii plus 0.1 Å, and hollows of different stacking aren't told apart. Wavenumbers are with the slab held still, so by the reduced mass the stretch of a bond to one of its atoms is too low, by up to about half where that atom is much the lighter. The layer is held still too, so the stretch of a heavy atom's bond to one of its light atoms can be several times too low. The layer serves as the surface. Its atoms stay near their places in the lowest arrangement found in which all touch the slab, and none of the slab's moves by over about 1.8 Å. Each energy is taken against that layer alone. Whatever the equation names is added to the whole layer. Whether such a layer would form, or last at a process's temperature, isn't tested here.", "the_layer_alone_in_rev-vdW-DF2": {"copies_by_their_bonds": {"Pt to 1 Si": 14, "Pt to 1 Pt and 2 Si": 4, "Pt to 2 Pt and 1 Si": 4, "Pt to 1 Pt and 1 Si": 4, "Pt to 3 Pt and 2 Si": 2}, "contacts_of_bonding_length_between_copies": {"Pt–Pt": 84}, "it_rebuilds_the_face": "It moves atoms of the slab by up to about 1.1 Å."}, "known_errors": ["Against 9 binding energies of H, O and small molecules on Ru, Rh and Ir, derived from measurements, the mean absolute error was 0.33 eV (29% of the mean size) in rev-vdW-DF2, 0.49 (43%) in r²SCAN+rVV10, 0.33 (29%) in optB88-vdW and 0.29 (25%) in RPBE. In rev-vdW-DF2, all of them were too strong. RPBE's error is mostly that of NH₃ and two alkanes, which it binds too weakly or not at all. In rev-vdW-DF2, 7 differences between them of over 0.2 eV (0.61 on average) were 25% off, and 100% had the right sign. So rev-vdW-DF2 missed our pass mark (0.2 eV and 25%, with differences under 50% off and 85% right in sign). Trends between faces are barely tested. No measured case had a halogen, a precursor or a large ligand, or was on Mo or a compound.", "That check is of clean faces. Among spectators only two values were checked, water's binding among O on Ru and CO's barrier to burning among O on Rh (with 0.44 of a layer, against the measured 0.5), and the mean absolute error was 0.18 eV (20% of the mean size) in rev-vdW-DF2, 0.33 (37%) in r²SCAN+rVV10, 0.18 (21%) in optB88-vdW and 0.27 (30%) in RPBE. These are too few for a pass.", "A lower arrangement may exist. A fragment that is no step's reactant has seldom had such a start.", "Of 161 random states and tops on covered faces, a search twice as long from another seed found one lower by over 0.1 eV for 29 (18%), by 1.12 eV at most, and only a higher one for 25. It found one for 1 of the 2 that had none.", "In 14 random cases with no spin in the narrower cells, VASP's r²SCAN+rVV10 gave the saddles' heights over their two ends within 0.008 eV of this program's on average (1.0% of their mean size), and 0.04 eV at worst."], "search": "The learned potential PET-MAD relaxed 112 starts, and then 64 changes to the lowest. The starts brought the free molecule down onto the layer, so a lower form may lie behind a barrier. Another learned potential relaxed the lowest again, with more starts. DFT relaxed 5 of the proposed structures.", "reaction": "SiHCl3(g) → SiHCl3*", "its_energy_eV": {"covered": {"rev-vdW-DF2": -0.65, "r²SCAN+rVV10": -0.83, "optB88-vdW": -0.73, "RPBE": 0.31, "range": "1.14 eV, 181% of their mean size (0.18 eV without RPBE)", "signs": "differ, but only by RPBE's"}, "clean": {"rev-vdW-DF2": -0.37, "r²SCAN+rVV10": -0.42, "optB88-vdW": -0.49, "RPBE": 0.23}}, "rise_from_the_clean_face_eV": {"rev-vdW-DF2": -0.27, "r²SCAN+rVV10": -0.41, "optB88-vdW": -0.24, "RPBE": 0.08, "range": "0.49 eV, 196% of their mean size (0.17 eV without RPBE)", "signs": "differ, but only by RPBE's"}, "in_rev-vdW-DF2": {"bonded": "Cl to 1 Pt", "bonded_on_the_clean_face": "no bond to the slab", "bonds_to_the_slab_Å": {"Cl1–Pt(l)": [2.77]}, "own_bonds_Å": {"Cl1–Si2": 2.08, "Si2–H3": 1.51, "Si2–Cl4": 2.04, "Si2–Cl5": 2.06}, "bader_charge_e": 0.07, "bader_charges_e": {"Cl1": -0.68, "Si2": 2.73, "H3": -0.56, "Cl4": -0.71, "Cl5": -0.7}, "work_function_eV": {"the_layer_alone": 5.58, "with_it": 5.29}, "wavenumbers_cm-1": "15 23 38 53 63 80 164 165 224 436 524 564 671 743 1917", "structure_Å": "Cl1 0.00 0.00 4.93; Si2 -1.66 1.20 4.64; H3 -1.37 2.22 3.56; Cl4 -2.09 2.14 6.40; Cl5 -3.24 -0.02 4.13; Pt(l) 0.17 -0.36 2.19"}, "notes": ["SiHCl3* is bound differently on the clean face (no bond to the slab), so the two faces' values are of unlike states."], "doubts": ["Some of these results are doubtful; see the notes after them."], "notes_on_the_results": {"doubts": ["In rev-vdW-DF2 1 of 5 starts of SiHCl3* didn't stay as they were. The lowest of those became SiCl3* + H*, 0.96 eV below the given state, which may be short-lived.", "On PET-MAD 29 of 112 starts of SiHCl3* broke up, so it may split as it lands. Its state is only the lowest that stayed whole."]}, "run_times": ["a search for a fragment's layers with the learned potential PET-MAD (128 atoms): 9,086 s on 16 vCPUs (AMD EPYC).", "anneals by molecular dynamics, and relaxations with a learned potential, and not DFT (124 atoms): 121 s on one shared H100.", "relaxations with a learned potential, and not DFT, 2 runs (124 to 129 atoms): 1 to 10 s each on one shared H100.", "rev-vdW-DF2 relaxation of a slab in our DFT code, 9 runs (124 to 129 atoms): 258 to 1,859 s each on 16 vCPUs (AMD EPYC, Intel Xeon).", "rev-vdW-DF2 single point on a slab in our DFT code, with a search for lower electronic states, 5 runs (124 to 129 atoms): 82 to 1,051 s each on 16 vCPUs (AMD EPYC, Intel Xeon).", "a search for a fragment's poses with the learned potential PET-MAD (129 atoms): 1,213 s on 16 vCPUs (Intel Xeon).", "r²SCAN+rVV10 single point on a slab in our DFT code, with a search for lower electronic states, 2 runs (124 to 129 atoms): 220 to 641 s each on 16 vCPUs (AMD EPYC, Intel Xeon).", "optB88-vdW single point on a slab in our DFT code, with a search for lower electronic states, 2 runs (124 to 129 atoms): 114 to 150 s each on 16 vCPUs (Intel Xeon).", "RPBE single point on a slab in our DFT code, with a search for lower electronic states, 2 runs (124 to 129 atoms): 66 to 151 s each on 16 vCPUs (Intel Xeon).", "rev-vdW-DF2 force constants of an adsorbate by finite differences in our DFT code (129 atoms): 854 s on 16 vCPUs (AMD EPYC)."]}